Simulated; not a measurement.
{"formula": "Rb2SnAs2S6", "space_group": "P-3", "property": "Mössbauer parameters", "of": {"nucleus": "119Sn"}, "method": {"name": "r²SCAN+rVV10", "program": "dft", "known_error": "In our tests its isomer shifts missed 27 measured ones by 0.12 mm/s on average, and its splittings were typically a quarter off, and too large for tin(II)."}, "notes": ["The parameters are for atoms at rest. Velocities are for the γ ray of 23.87 keV. The splitting has the sign of eQVzz, for the excited level's tabulated quadrupole moment Q of −132 mb (Stone, IAEA, INDC(NDS)-0833, 2021).", "The isomer shift is against CaSnO₃ or SnO₂, from the density at the nucleus by a straight line that is fitted to the measured shifts of 27 sites. How well it ranks similar crystals hasn't been tested.", "Spin–orbit coupling is left out, which can move the gradients at and beside Sn. In our tests it moved some heavy elements' by next to nothing, and Bi's in Bi₂Se₃ by over half.", "The remaining notes are on the crystal's structure and ground state.", "The gap in r²SCAN+rVV10 is typically 20 to 30% too narrow, by our tests."], "values": {"sites": {"Sn": {"isomer_shift_mm_per_s": 1.23, "quadrupole_splitting_mm_per_s": 0.12, "Vzz_1e21_V_per_m2": -1.46, "asymmetry": 0, "Vzz_axis": "along c"}}}, "structure": {"cell": {"a": 6.742, "c": 7.421}, "sites": [["Rb", "2d", "1/3", "2/3", 0.394], ["Sn", "1a", 0, 0, 0], ["As", "2d", "1/3", "2/3", 0.93], ["S", "6g", 0.1316, 0.3361, 0.7776]], "relaxed_in": "r²SCAN+rVV10", "starting_structure": "a calculated one, made by putting other elements into a structure from the Materials Project or the Crystallography Open Database and relaxing it with the learned potential PET-OMat"}, "ground_state": {"method": "r²SCAN+rVV10", "program": "dft", "energy_above_hull_meV_per_atom": 0, "magnetic_order": "none"}, "notes_on_the_results": {"notes": ["By Löwdin's projections, Sn's valence shell holds 1.19 s and 1.96 p electrons, of which the p orbital along the axis of Vzz holds 0.65 electrons, and the two across it 0.65 each on average. These counts move charge from anions to cations, so they compare only between sites with like neighbours, and to about 0.03 electron. In our tests an imbalance of under 0.2 electron followed the gradient poorly. In a few test crystals an s electron was worth about +3.6 mm/s of shift, and a p electron −0.4."]}, "run_times": {"this_property": ["r²SCAN+rVV10 single point with electric field gradients (11 atoms, 150 k-points): 26 s on 4 vCPUs (Intel Xeon).", "r²SCAN+rVV10 single point (11 atoms, 150 k-points): 45 s on 4 vCPUs (Intel Xeon).", "Together these used 4.7 vCPU-minutes."]}}